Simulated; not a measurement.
{"formula": "Ag2PbGeS4", "space_group": "Ama2", "property": "band gap", "method": {"name": "HSE06, without phonons or spin–orbit coupling, but for the values that name the coupling", "program": "dft", "known_error": "In our tests on 56 compounds of Tl, Pb or Bi, HSE06 without spin–orbit coupling missed the measured gap by 0.5 eV on average, and was usually too wide."}, "notes": ["HSE06's band edges were sought on its k-mesh, at points where the ground state's bands lie at or near their edges, and where its own levels pointed to a narrower gap. So a place that symmetry doesn't fix is usually taken from those bands, and is only rough.", "The change that spin–orbit coupling makes to the gap is from HSE06 made self-consistent with it.", "In our tests on 16 gaps under 4 eV, HSE06 with the coupling was 0.2 eV narrower than measured on average, and it can be 1 eV narrower in an ionic crystal.", "Coordinates of k are in the reciprocal axes of the conventional cell."], "values": {"band_gap_eV": 2.31, "gap_type": "indirect, but nearly direct", "valence_top_at": "zone-boundary point k = (0.5, 1, 0)", "conduction_bottom_at": "near k = (0, 0.2, 0.34)", "least_direct_gap_eV": 2.33, "least_direct_gap_at": "zone-boundary point k = (0.5, 1, 0)", "band_gap_with_spin_orbit_eV": 1.85, "gap_type_with_spin_orbit": "indirect", "least_direct_gap_with_spin_orbit_eV": 1.92}, "measured": ["Measured: band gap 1.68 eV (orthorhombic).", "Measured: band gap 1.82 eV (absorption onset)."], "structure": {"cell": {"a": 10.184, "b": 10.399, "c": 6.887}, "sites": [["Ag", "8c", 0.099, 0.117, 0], ["Pb", "4a", 0, 0, 0.484], ["Ge", "4b", 0.25, 0.2986, 0.4461], ["S", "4b", 0.25, 0.1172, 0.6148], ["S", "4b", 0.25, 0.4599, 0.6574], ["S", "8c", 0.0692, 0.3025, 0.2628]], "relaxed_in": "r²SCAN", "starting_structure": "a calculated one from the Materials Project"}, "ground_state": {"method": "r²SCAN", "program": "dft", "energy_above_hull_meV_per_atom": 0, "band_gap_eV": 1.72, "band_gap_with_spin_orbit_eV": 1.3, "magnetic_order": "none"}, "run_times": {"this_property": ["HSE06 single point with band energies, 2 runs (16 atoms, bands at 3 k-points): 36 s (16 k-points) and 52 s (32 k-points) on 16 vCPUs (AMD EPYC).", "HSE06+SOC single point with band energies (16 atoms, 16 k-points, bands at 3 k-points): 4.0 min on 32 vCPUs (AMD EPYC).", "Together these used 2.6 vCPU-hours."]}}